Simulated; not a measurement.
{"formula": "Ca5Ag2N2", "space_group": "C2/m", "property": "plasma frequency and Fermi velocity", "method": {"name": "r²SCAN+rVV10", "program": "The DFT code and BoltzTraP2 26.3.1", "known_error": "In our tests on 28 metals, its plasma frequencies missed the measured ones by 13% in the median and were mostly too high, most of all in the magnets Fe and FeSn, at 1.7 and 2.6 times the measured."}, "notes": ["BoltzTraP2 interpolated the bands from 706 irreducible k-points. The sums over the Fermi surface are at 300 K, without spin–orbit coupling. The plasma frequency is Drude's, unscreened. All electrons are taken to have one mean free path λ, which isn't calculated. Correlations that make electrons heavier are left out."], "structure": {"cell": {"a": 14.441, "b": 4.509, "c": 6.901, "beta": 95.25}, "sites": [["Ca", "2a", 0, 0, 0], ["Ca", "4i", 0.1316, 0, 0.5893], ["Ca", "4i", 0.3229, 0, 0.9808], ["Ag", "4i", 0.4743, 0, 0.6806], ["N", "4i", 0.1578, 0, 0.9071]], "relaxed_in": "r²SCAN+rVV10", "starting_structure": "a calculated one from the Alexandria database"}, "values": {"plasma_frequency_eV": 2.0, "rms_fermi_velocity_1e5_m_per_s": 3.87, "resistivity_times_mean_free_path_1e-16_ohm_m2": 52.4, "lowest_plasma_frequency_eV": 1.65, "highest_plasma_frequency_eV": 2.39, "resistivity_times_mean_free_path_along_best_axis_1e-16_ohm_m2": 43.1, "resistivity_times_mean_free_path_along_worst_axis_1e-16_ohm_m2": 59.4}, "ground_state": {"method": "r²SCAN+rVV10", "program": "dft", "energy_above_hull_meV_per_atom": 142, "magnetic_order": "none"}, "notes_on_the_results": {"notes": ["The plasma frequency is 2.39 eV normal to the ab plane, 1.90 along a and 1.65 along b, with a root mean square of 2.00. On their own k-mesh, these sums have 0.26 states per eV and atom at the Fermi level.", "The resistivity times λ is 43.1 × 10⁻¹⁶ Ω m² at 2° from the normal to the ab plane, 57.9 at 2° from a and 59.4 along b, with a harmonic mean of 52.4."]}, "run_times": {"this_property": ["r²SCAN+rVV10 single point with band energies, 5 runs (9 atoms, 192 k-points): from 5 s (bands at 102 k-points) to 20 s (bands at 320 k-points) on 16 vCPUs, summing to 75 s.", "BoltzTraP2, band interpolation and Boltzmann transport, 3 runs (9 atoms, 3 bands): from 3 s (102 irreducible k-points) to 4 s (706 irreducible k-points) on 4 vCPUs (AMD EPYC), summing to 10 s.", "Together these used 21 vCPU-minutes."]}}